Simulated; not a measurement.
{"formula": "CsMn2V2O7Cl", "space_group": "Pma2", "property": "orbital make-up of the electronic states", "method": {"name": "r²SCAN+U (U = 1.7 eV on Mn and 1 eV on V), with Löwdin's projections of the states", "program": "our DFT code", "known_error": "In our tests on eleven compounds of Cr to Ni, VASP's U, which acts on other orbitals than our DFT code's, gave the d states 1 to 9 points more of the valence edge, in one made the lowest empty state another band's, and moved the d states' centre up by up to 0.4 eV and the anion's p down by up to 0.6 in the five where those were compared, while another choice of orbitals often changes a share by 10 to 60% of itself."}, "notes": ["Our DFT code projects the states on free atoms' orbitals, made orthogonal by Löwdin's method, and our own script averages over energy, so counts and shares are approximate.", "A shell's centre is the mean energy of the middle 80% of its filled states, over all its element's atoms, and its marks are the means around their 10% and 90% points. Its count includes its share of the bonds, so a formally empty shell has one too.", "What a shell has below the lowest energy that is counted, as in the 2s bands of N, O and F, is left out, so its count can be short.", "Energies are from the valence-band top, and states are counted down to −12 eV, or −17 for Cs 5p. A shell may have gaps between its marks, so its centre is a mean and needn't be a level. Weight in a distant band can pull a mark far out, and the centre too.", "The U lowers the filled states of the shell that it acts on and raises the empty ones, so these figures depend on its size.", "The shares of the highest filled and the lowest empty state are means over any states that are degenerate with them. Those within 0.3 eV can differ, since a flatter band nearby can outweigh that state.", "The rest of the states lies in shells that aren't named, such as most elements' outer s, or in no orbital, as between the atoms. Most metals' empty p shells aren't projected on, so their neighbours' counts and shares take in part of that weight.", "The empty d shell of Cs isn't projected on, so the other atoms' shares take in part of that weight.", "These states are calculated without spin–orbit coupling, which would split Cs 5p.", "The remaining notes are on the crystal's structure and ground state.", "In our tests on oxides of divalent Mn or Ni, the gap in r²SCAN with a U was mostly too narrow, by up to 1.8 eV.", "r²SCAN+U can choose the wrong magnetic order, or give one to a crystal that really has none."], "structure": {"cell": {"a": 14.924, "b": 5.546, "c": 5.311}, "sites": [["Cs", "2c", 0.25, 0.0393, 0], ["Mn", "2a", 0, 0, 0.4132], ["Mn", "2b", 0, 0.5, 0.0308], ["V", "4d", 0.1366, 0.5178, 0.5061], ["O", "2c", 0.25, 0.4246, 0.4539], ["O", "4d", 0.0688, 0.3259, 0.3379], ["O", "4d", 0.1139, 0.5027, 0.815], ["O", "4d", 0.1203, 0.8006, 0.4036], ["Cl", "2a", 0, 0, 0.8958]], "relaxed_in": "r²SCAN+U (U = 1.7 eV on Mn and 1 eV on V)", "starting_structure": "a calculated one from the Materials Project"}, "values": {"filled_shells": {"Cs 5p": {"electrons_per_atom": 6.0, "centre_eV": -7.44, "lower_mark_eV": -7.5, "upper_mark_eV": -7.0}, "Mn 3d": {"electrons_per_atom": 5.1, "centre_eV": -2.72, "lower_mark_eV": -5.0, "upper_mark_eV": -0.8}, "V 3d": {"electrons_per_atom": 2.9, "centre_eV": -4.53, "lower_mark_eV": -5.7, "upper_mark_eV": -2.4}, "O 2p": {"electrons_per_atom": 4.9, "centre_eV": -3.66, "lower_mark_eV": -5.4, "upper_mark_eV": -1.8}, "Cl 3p": {"electrons_per_atom": 5.7, "centre_eV": -2.82, "lower_mark_eV": -4.7, "upper_mark_eV": -1.5}}, "shares_within_0.3_eV_of_the_valence_band_top_percent": {"Mn 3d": 49, "O 2p": 37, "V 3d": 9, "the rest": 4}, "shares_within_0.3_eV_of_the_conduction_band_bottom_percent": {"V 3d": 70, "O 2p": 23, "Mn 3d": 3, "the rest": 4}, "shares_of_the_highest_filled_state_percent": {"Mn 3d": 48, "O 2p": 40, "V 3d": 8, "Cl 3p": 1, "the rest": 4}, "shares_of_the_lowest_empty_state_percent": {"V 3d": 70, "O 2p": 21, "Mn 3d": 4, "the rest": 4}}, "ground_state": {"method": "r²SCAN+U", "program": "our DFT code", "energy_above_hull_meV_per_atom": 3, "magnetic_order": "antiferromagnetic"}, "notes_on_the_results": {"notes": ["The highest energy at which Cs 5p holds most of the states is −7.33 eV, and the next band begins 1.50 eV above that."]}, "run_times": {"this_property": ["Our DFT code, r²SCAN+U single point with density of states (52 atoms, 48 k-points, 256-point k-mesh for the density of states, spin-polarised): 16 min on 16 vCPUs (AMD EPYC)."]}}